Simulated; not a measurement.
{"formula": "HfFe6Sn6", "space_group": "P6/mmm", "property": "Mössbauer parameters", "of": {"nucleus": "119Sn"}, "method": {"name": "r²SCAN", "program": "dft", "known_error": "In our tests its isomer shifts missed 27 measured ones by 0.12 mm/s on average, and its splittings were typically a quarter off, and too large for tin(II)."}, "notes": ["The parameters are for atoms at rest. Velocities are for the γ ray of 23.87 keV. The splitting has the sign of eQVzz, for the excited level's tabulated quadrupole moment Q of −132 mb (Stone, IAEA, INDC(NDS)-0833, 2021). A site's number counts its element's sites in the structure's order.", "The hyperfine field rests on the calculated magnetic order, leaves out its orbital and dipolar parts, and isn't given as a value. At Sb in Pd₂MnSb it was 15% too large (Phys. Rev. C 13, OSTI 7362589).", "The isomer shift is against CaSnO₃ or SnO₂, from the density at the nucleus by a straight line that is fitted to the measured shifts of 27 sites. How well it ranks similar crystals hasn't been tested.", "Spin–orbit coupling is left out, which can move the gradients at and beside Hf and Sn. In our tests it moved some heavy elements' by next to nothing, and Bi's in Bi₂Se₃ by over half.", "The gradients are those of the magnetic state, whose order, uneven filling of the orbitals or slight distortion can give a site a gradient or an asymmetry that the structure's symmetry forbids.", "The remaining notes are on the crystal's structure and ground state.", "r²SCAN puts the magnetic metals Cr, Fe and Co too low in energy beside many of their compounds, so one that has been made can seem unstable, most of all where that element is among its competing phases. r²SCAN puts grey tin, the reference for Sn, about 0.1 eV per atom too far below white tin, the metal (against the real difference in Mehl et al., arXiv:2010.07168). So a metal's formation energy can be about 0.1 eV too high for each Sn atom, as our fit to measured intermetallics also finds, with a wide scatter. That changes its energy above the hull only where elemental Sn is a competing phase.", "r²SCAN can give a metal moments that are too large, or that the real one lacks, and can choose the wrong order."], "values": {"sites": {"Sn1": {"isomer_shift_mm_per_s": 1.54, "quadrupole_splitting_mm_per_s": 1.02, "Vzz_1e21_V_per_m2": -12.3, "asymmetry": 0, "Vzz_axis": "along c", "contact_hyperfine_field_T": null}, "Sn2": {"isomer_shift_mm_per_s": 1.85, "quadrupole_splitting_mm_per_s": 1.78, "Vzz_1e21_V_per_m2": -21.5, "asymmetry": 0, "Vzz_axis": "along c", "contact_hyperfine_field_T": null}, "Sn3": {"isomer_shift_mm_per_s": 1.81, "quadrupole_splitting_mm_per_s": 0.44, "Vzz_1e21_V_per_m2": -5.31, "asymmetry": 0, "Vzz_axis": "along c (along its bonds to Hf and Sn)", "contact_hyperfine_field_T": null}}, "mean_isomer_shift_mm_per_s": 1.73}, "structure": {"cell": {"a": 5.35, "c": 8.935}, "sites": [["Hf", "1a", 0, 0, 0], ["Fe", "6i", 0.5, 0, 0.2476], ["Sn", "2c", "1/3", "2/3", 0], ["Sn", "2d", "1/3", "2/3", 0.5], ["Sn", "2e", 0, 0, 0.3268]], "relaxed_in": "r²SCAN", "starting_structure": "a guess, made by putting other elements into another crystal's structure, and relaxing or resizing it with learned potentials"}, "ground_state": {"method": "r²SCAN", "program": "dft", "energy_above_hull_meV_per_atom": 65, "magnetic_order": "antiferromagnetic"}, "notes_on_the_results": {"notes": ["At Sn1 the calculation gives a contact hyperfine field of zero.", "At Sn2 the calculation gives a contact hyperfine field of zero.", "At Sn3 the calculation gives a contact hyperfine field of size 67.6 T.", "By Löwdin's projections, Sn1's valence shell holds 1.36 s and 3.15 p electrons, of which the p orbital along the axis of Vzz holds 1.17 electrons, and the two across it 0.99 each on average; Sn2's valence shell holds 1.47 s and 2.85 p electrons, of which the p orbital along the axis of Vzz holds 1.17 electrons, and the two across it 0.84 each on average; Sn3's valence shell holds 1.48 s and 3.04 p electrons, of which the p orbital along the axis of Vzz holds 1.02 electrons, and the two across it 1.01 each on average. These counts move charge from anions to cations, so they compare only between sites with like neighbours, and to about 0.03 electron. In our tests such counts followed large changes of a gradient, but not always those of about 10%. In a few test crystals an s electron was worth about +3.6 mm/s of shift, and a p electron −0.4."]}, "run_times": {"this_property": ["r²SCAN single point with electric field gradients, 2 runs (13 atoms, spin-polarised): 87 s (486 k-points) and 1.9 min (1,008 k-points) on 16 vCPUs (Intel Xeon).", "r²SCAN single point (13 atoms, 486 k-points, spin-polarised): 86 s on 16 vCPUs (Intel Xeon).", "Together these used 76 vCPU-minutes."]}}